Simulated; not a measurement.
{"formula": "SrAg2Ge2", "space_group": "I4/mmm", "property": "phonon spectrum", "method": {"name": "harmonic phonons by finite displacements in r²SCAN", "program": "The DFT code for the forces and phonopy 4.13 for the interpolation, with our own scripts for the force constants and sums", "known_error": "In our tests on crystals that r²SCAN makes metals without moments, the entropy at 298 K was typically 2% from the measured one and at worst 13% too low (13 crystals), the highest optical frequency at Γ, without any longitudinal shift, typically 4% and at worst 14% (14), and the zone's boundary wasn't tested."}, "notes": ["The force constants are from frozen waves at 4 distinct wavevectors, on a superlattice that is at least 8 Å across.", "The electrons are smeared by 0.15 eV, which weakens any anomaly that comes from the Fermi surface.", "On a superlattice under 10 Å across the displacements may be off by 5% or more, since it has few of the long waves on which they rest.", "The sums over the modes are given whether or not the crystal survives to each temperature, and leave out anharmonicity, thermal expansion and the electrons' part.", "The k-points can move a metal's low modes far: in our tests a denser mesh raised one by half in one metal, and made a large imaginary one real in another.", "An instability that the Fermi surface causes between the calculated wavevectors could be missed, as could a weak one to a uniform strain.", "The Debye temperature is that of a Debye spectrum with the same mean frequency, and can lie far from the usual one, which rests on the sound waves.", "The dispersion's lines are in the reciprocal axes of the conventional cell, and run from Γ up to the wave that doubles the primitive cell. A point with * is interpolated, which is least sure for the lowest branches, and can make a real mode imaginary. On a superlattice under 10 Å across, a low mode with * can be off by half or more, as one was in our test of HfVGe.", "Wavevectors q are in the reciprocal axes of the conventional cell."], "structure": {"cell": {"a": 4.469, "c": 10.766}, "sites": [["Sr", "2a", 0, 0, 0], ["Ag", "4d", 0, 0.5, 0.25], ["Ge", "4e", 0, 0, 0.3861]], "relaxed_in": "r²SCAN", "starting_structure": "a measured one from the Crystallography Open Database"}, "values": {"has_imaginary_modes": false, "highest_frequency_cm-1": 232, "optical_frequencies_at_gamma_cm-1": [57, 57, 86, 109, 109, 114, 145, 155, 155, 167, 167, 223], "frequencies_at_zone_boundary_cm-1": {"q = (1/2, 1/2, 0)": [51, 73, 77, 84, 88, 99, 103, 104, 107, 150, 153, 154, 157, 163, 232], "q = (1/2, 0, 1/2)": [56, 56, 60, 74, 84, 86, 107, 108, 120, 146, 150, 155, 157, 161, 224], "q = (0, 0, 1)": [56, 56, 57, 57, 94, 95, 98, 98, 103, 136, 156, 156, 171, 171, 228]}, "dispersion_cm-1": {"(ζ, 0, 0)": {"ζ = 0": [0, 0, 0, 57, 57, 86, 109, 109, 114, 145, 155, 155, 167, 167, 223], "ζ = 1/4*": [32, 40, 58, 65, 65, 84, 107, 108, 110, 144, 152, 153, 165, 167, 223], "ζ = 1/2*": [53, 58, 59, 77, 78, 93, 105, 108, 119, 145, 148, 156, 159, 161, 224], "ζ = 3/4*": [55, 57, 58, 68, 88, 90, 101, 110, 113, 140, 153, 157, 163, 166, 226], "ζ = 1": [56, 56, 57, 57, 94, 95, 98, 98, 103, 136, 156, 156, 171, 171, 228]}, "(ζ, ζ, 0)": {"ζ = 0": [0, 0, 0, 57, 57, 86, 109, 109, 114, 145, 155, 155, 167, 167, 223], "ζ = 1/8*": [29, 29, 45, 59, 61, 85, 109, 110, 110, 145, 151, 156, 165, 168, 223], "ζ = 1/4*": [50, 53, 64, 71, 77, 83, 104, 107, 112, 145, 146, 159, 159, 169, 225], "ζ = 3/8*": [53, 68, 73, 83, 84, 91, 105, 105, 110, 148, 148, 153, 162, 164, 230], "ζ = 1/2": [51, 73, 77, 84, 88, 99, 103, 104, 107, 150, 153, 154, 157, 163, 232]}, "(0, 0, ζ)": {"ζ = 0": [0, 0, 0, 57, 57, 86, 109, 109, 114, 145, 155, 155, 167, 167, 223], "ζ = 1/4*": [18, 18, 31, 58, 58, 87, 108, 108, 114, 144, 155, 155, 167, 167, 224], "ζ = 1/2*": [35, 35, 59, 60, 60, 90, 104, 104, 113, 141, 155, 155, 169, 169, 226], "ζ = 3/4*": [48, 48, 60, 60, 82, 93, 100, 100, 110, 138, 156, 156, 170, 170, 227], "ζ = 1": [56, 56, 57, 57, 94, 95, 98, 98, 103, 136, 156, 156, 171, 171, 228]}}, "density_of_states": {"bin_width_cm-1": 20, "percent_of_modes": [0, 1, 11, 15, 13, 19, 1, 23, 10, 0, 0, 7]}, "mean_frequency_cm-1": 116, "mean_frequency_by_element_cm-1": {"Sr": 108, "Ag": 89, "Ge": 147}, "debye_temperature_of_the_mean_frequency_K": 223, "widest_gap_cm-1": 52, "branch_groups": [{"branches": 9, "range_cm-1": [0, 121], "kinetic_energy_percent": {"Ag": 55, "Sr": 30, "Ge": 15}}, {"branches": 5, "range_cm-1": [136, 171], "kinetic_energy_percent": {"Ge": 73, "Ag": 21}}, {"branches": 1, "range_cm-1": [223, 232], "kinetic_energy_percent": {"Ge": 97}}], "zero_point_energy_meV_per_atom": 21.6, "vibrational_free_energy_meV_per_atom": {"50 K": 21, "100 K": 14, "200 K": -12, "298 K": -51, "600 K": -212, "1000 K": -487}, "vibrational_entropy_J_per_K_mol_atoms": {"50 K": 6.5, "100 K": 17.5, "200 K": 32.6, "298 K": 42.1, "600 K": 59.3, "1000 K": 72.0}, "isochoric_heat_capacity_J_per_K_mol_atoms": {"50 K": 11.6, "100 K": 19.6, "200 K": 23.3, "298 K": 24.2, "600 K": 24.8, "1000 K": 24.9}, "isochoric_specific_heat_at_298_K_J_per_g_K": 0.27, "mean_on_site_force_constant_N_per_m": {"Sr": 63, "Ag": 59, "Ge": 104}, "rms_displacement_along_one_axis_at_298_K_Å": {"Sr": 0.098, "Ag": 0.115, "Ge": 0.099}, "rms_displacement_along_one_axis_at_0_K_Å": {"Sr": 0.044, "Ag": 0.045, "Ge": 0.044}, "rms_displacement_by_axis_at_298_K_Å": {"Sr": {"c": 0.104, "perpendicular to c": 0.095}, "Ag": {"c": 0.109, "perpendicular to c": 0.118}, "Ge": {"c": 0.096, "perpendicular to c": 0.101}}}, "ground_state": {"method": "r²SCAN", "program": "dft", "energy_above_hull_meV_per_atom": 0, "magnetic_order": "none"}, "notes_on_the_results": {"notes": ["The zone's boundary is listed only where a wave doubles the cell. The softest mode there has 56% of its kinetic energy on Ag and 34% on Ge."]}, "run_times": {"this_property": ["r²SCAN single point (5 atoms, 1,024 k-points): 14 s on 4 vCPUs (AMD EPYC).", "r²SCAN single point, 17 runs: from 16 s (5 atoms, 1,024 k-points) to 43 s (10 atoms, 512 k-points) on 16 vCPUs (AMD EPYC), summing to 8.8 min.", "phonopy, phonon spectrum and thermal properties from given force constants (5 atoms): 2 s on 4 vCPUs (AMD EPYC).", "phonopy, phonon density of states from given force constants (5 atoms): 2 s on 4 vCPUs (AMD EPYC).", "phonopy, phonon dispersion from given force constants (5 atoms): 2 s on 4 vCPUs (AMD EPYC).", "Together these used 2.4 vCPU-hours."]}}